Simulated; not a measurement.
{"formula": "Ga0.364Al0.636As", "space_group": "F-43m", "property": "random alloy", "of": {"alloy": "Ga1-xAlxAs", "x": 0.636}, "method": {"name": "r²SCAN on a special quasirandom cell of 110 atoms, at 0 K and without the entropy of mixing; the gap is HSE06's without spin–orbit coupling, self-consistent on one k-point, plus what a dense mesh adds in the end members, and with degenerate band edges averaged", "program": "The DFT code, and icet 4.0 for the arrangement", "known_error": "In our tests on 14 alloys of tetrahedral semiconductors, the gap (with spin–orbit coupling, where that was calculated) was on average 0.2 eV narrower than the measured one (mostly at low temperature); outside the nitrides the bowing was on average 0.1 eV off, and usually too small; and six alloys' interaction parameters lay on average 0.03 eV from those fitted to phase diagrams, usually above."}, "notes": ["The gap with spin–orbit coupling is HSE06's, less the 0.10 eV that the coupling takes from the end members' gaps in r²SCAN, in proportion.", "The distances are means over each shared site's 4 nearest atoms.", "Our list of phases has no other structure of this formula, so none was compared."], "structure": {"cell": {"a": 5.675}, "sites": [[{"Ga": 0.364, "Al": 0.636}, "4a", 0, 0, 0], ["As", "4c", 0.25, 0.25, 0.25]], "relaxed_in": "r²SCAN", "starting_structure": "one between the relaxed GaAs and AlAs, both begun in the structure of GaAs, which is a measured one from the Crystallography Open Database"}, "values": {"band_gap_eV": 2.07, "band_gap_with_spin_orbit_eV": 1.97, "gap_type": "indirect", "valence_top_at": "Γ", "conduction_bottom_at": "X", "least_direct_gap_eV": 2.23, "gaps_to_the_conduction_edge_at_other_points_eV": {"L": 2.34}, "bowing_at_this_x_eV": 0.06, "end_members_gaps_in_this_structure_eV": {"GaAs": 1.36, "AlAs": 2.09}, "mixing_energy_meV_per_atom": 3.0, "interaction_parameter_eV_per_shared_site": 0.026, "formation_energy_eV_per_atom": -0.56, "density_g_per_cm3": 4.27, "volume_Å3_per_atom": 22.84, "volume_above_vegards_law_percent": 0.0, "mean_nearest_neighbour_distances_Å": {"Ga–As": 2.46, "Al–As": 2.46}}, "ground_state": {"method": "r²SCAN", "program": "dft", "energy_above_hull_meV_per_atom": 3}, "notes_on_the_results": {"notes": ["The bowing is of the gap from Γ to X, which is 2.07 eV in GaAs and 2.09 in AlAs.", "The structure is the supercell's average, in GaAs's symmetry, and the atoms lie up to 0.01 Å from its sites. A learned potential took the relaxation's first steps, and DFT finished it.", "The formation energy is relative to α-Ga, fcc Al and black As (not its usual form)."]}, "run_times": {"this_property": ["r²SCAN single point, 6 runs (2 atoms): from 1 s (9×9×9 k-mesh) to 4 s (440 k-points) on 4 vCPUs, summing to 17 s.", "r²SCAN relaxation, 2 runs (2 atoms): 2 s (6×6×6 k-mesh, 2 steps) and 4 s (7×7×7 k-mesh, 4 steps) on 4 vCPUs.", "r²SCAN relaxation (110 atoms, 2×2×2 k-mesh, 3 steps): 14 min on 16 vCPUs (AMD EPYC).", "r²SCAN single point with band energies, 8 runs (2 atoms): from 1 s (8×8×8 k-mesh, bands at 2 k-points) to 3 s (6×6×6 k-mesh, bands at 11 k-points) on 4 vCPUs, summing to 13 s.", "r²SCAN single point with band energies (110 atoms, 1 k-point, bands at 8 k-points): 8.6 min on 16 vCPUs (Intel Xeon).", "The learned potential PET-MAD, relaxations of the shaken end members, with the choice of their supercell (110 atoms): 42 s on 4 vCPUs (Intel Xeon).", "HSE06 single point with band energies, 4 runs (2 atoms, bands at 3 k-points): from 6 s (6×6×6 k-mesh) to 17 s (55 k-points) on 16 vCPUs, summing to 53 s.", "icet and the learned potential PET-MAD, search for a special quasirandom structure, and its relaxation to start DFT from (110 atoms): 24 s on 4 vCPUs (Intel Xeon).", "r²SCAN+SOC single point with band energies, 2 runs (2 atoms, 55 k-points, bands at 3 k-points): 7 to 10 s each on 4 vCPUs.", "HSE06 single point with unfolded bands (110 atoms, 1 k-point, bands at 3 k-points): 17 min on 32 vCPUs (AMD EPYC).", "Together these used 16 vCPU-hours.", "Its runs, timed or not, include those on its pure end members."]}}